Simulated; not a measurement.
{"formula": "TiCl2F", "space_group": "Immm", "property": "relaxed structure and formation energy", "method": {"name": "r²SCAN+U+rVV10 (U = 1.4 eV on Ti)", "program": "dft", "known_error": "On oxides and halides with a U in our tests, it missed measured formation enthalpies by 0.03 eV per atom and volumes by 2% on average. Its competing phases and elements may have used any of our builds. Put on one zero, their energies agreed within 0.13 meV per atom in nine of ten, but about one magnetic run in fifty ended in another state."}, "notes": ["A learned potential took the relaxation's first steps, and DFT finished it. No distortion of lower symmetry was looked for, except any that an order of spins or orbitals brings, so the crystal may be unstable against one.", "The hull is built from a list of measured and predicted phases of these elements, in the same method. Most of those were relaxed by a learned potential and then loosely by DFT, which in a few left the potential's cell as it was.", "The energies of the metals with a U, and of O₂, F₂ and Cl₂, each have a shift that is fitted to measured formation enthalpies.", "In our tests on fluorides of Cr and Co, the method favoured the metal's higher valence by about 0.2 eV per metal atom, which bears on the energy above the hull.", "The formation energy is relative to Ti's fitted energy, Cl₂'s fitted energy and F₂'s fitted energy.", "Our list of phases has no other structure of this formula, so none was compared.", "Its gap is called direct or indirect in the zone of the magnetic cell, which is twice as large as the crystal's primitive cell and folds its bands.", "In our tests on five chlorides and bromides, the gap in r²SCAN with a U was up to 1.5 eV too narrow. We have tested no fluoride, whose gap may be several eV too narrow.", "r²SCAN+U+rVV10 can choose the wrong magnetic order, or give one to a crystal that really has none.", "A U can give moments to a compound with one d electron that really has none, as it does the metal SrVO₃, and VO₂, whose ions really pair."], "caution": "Some of these results are doubtful; see the notes after them.", "structure": {"cell": {"a": 3.526, "b": 3.894, "c": 11.808}, "sites": [["Ti", "2a", 0, 0, 0], ["Cl", "4j", 0.5, 0, 0.1425], ["F", "2d", 0.5, 0, 0.5]], "relaxed_in": "r²SCAN+U+rVV10 (U = 1.4 eV on Ti)", "before_relaxation": {"source": "a calculated one, made by putting other elements into a structure from the Materials Project or the Crystallography Open Database and relaxing it with the learned potential PET-OMat", "space_group": "Immm", "cell": {"a": 3.43, "b": 3.95, "c": 13.2}, "sites": [["Ti", "2a", 0, 0, 0], ["Cl", "4j", 0.5, 0, 0.1297], ["F", "2d", 0.5, 0, 0.5]]}}, "values": {"formation_energy_eV_per_atom": -2.533, "energy_above_hull_meV_per_atom": 0, "band_gap_eV": 1.69, "gap_is_direct": false, "least_direct_gap_eV": 1.89, "density_g_per_cm3": 2.82, "volume_Å3_per_atom": 20.26, "magnetic_order": "antiferromagnetic", "kind_of_order_is_decided_in_this_method": true, "net_moment_μB_per_formula_unit": 0.0, "dimensions_of_bonding": 2, "is_polar": false, "nearest_neighbours_Å": {"Ti–F": 1.95, "Ti–Cl": 2.44}, "neighbours": {"Ti": "2 F at 1.95 Å (180° apart) and 4 Cl at 2.44 Å [TiF₂Cl₄ octahedron]", "Cl": "2 Ti at 2.44 Å (93° apart)", "F": "2 Ti at 1.95 Å (180° apart)"}, "shortest_distances_of_other_pairs_Å": {"Ti–Ti": 3.53}, "lowest_mixture_of_other_formulas": [{"formula": "TiCl3", "space_group": "P-1", "share_of_atoms": 0.667, "formation_energy_eV_per_atom": -1.898, "structure_is_from": "the Materials Project"}, {"formula": "TiF3", "space_group": "C2/c", "share_of_atoms": 0.333, "formation_energy_eV_per_atom": -3.678, "structure_is_from": "the Materials Project"}], "energy_above_that_mixture_meV_per_atom": -41}, "notes_on_the_results": {"notes": ["Through its 4 Cl and 2 F, Ti shares edges with 2 Ti, and corners with 2 Ti (Ti–F–Ti 180°).", "The strongest bonds, judged by their lengths, form layers, and the shortest contact between those is Cl–Cl at 3.65 Å.", "Occupations of the d shells' natural orbitals, out of 1 for each spin, with U = 1.4 eV on Ti: Ti, majority 0.98, 0.23, 0.21, 0.11, 0.10 and minority 0.23, 0.19, 0.09 × 2, 0.06.", "The electrons with a U may settle in several states, and this is the lowest that a search found in this cell."]}, "run_times": {"relaxation_and_ground_state": ["r²SCAN+U+rVV10 single point, 19 runs: from 3 s (4 atoms, 144 k-points, spin-polarised, light settings) to 64 s (8 atoms, 256 k-points, spin-polarised) on 4 vCPUs, summing to 4.2 min.", "r²SCAN+U+rVV10 search for the lowest filling of the orbitals, 2 runs (spin-polarised, light settings): 14 s (8 atoms, 20 k-points) and 57 s (4 atoms, 40 k-points) on 4 vCPUs (Intel Xeon).", "r²SCAN+U+rVV10 relaxation, 8 runs (spin-polarised): from 9 s (4 atoms, 512 k-points, 2 steps) to 31 s (8 atoms, 288 k-points, 2 steps) on 4 vCPUs, summing to 2.7 min.", "r²SCAN+U+rVV10 single point with band energies, 3 runs (8 atoms, 256 k-points, spin-polarised): from 43 s (bands at 57 k-points) to 2.1 min (bands at 27 k-points) on 4 vCPUs, summing to 4.3 min.", "Together these used 49 vCPU-minutes."]}}